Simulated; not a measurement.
{"formula": "CaIr2In9", "space_group": "P6/mmm", "property": "relaxed structure and formation energy", "method": {"name": "r²SCAN", "program": "dft", "known_error": "On alloys and other crystals with few anions or none in our tests, it missed measured formation enthalpies by 0.05 eV per atom and volumes by 1.5% on average. Its competing phases and elements may have used any of our builds. Put on one zero, their energies agreed within 0.13 meV per atom in nine of ten, but about one magnetic run in fifty ended in another state."}, "notes": ["A learned potential took the relaxation's first steps, and DFT finished it. No distortion of lower symmetry was looked for, except any that an order of spins or orbitals brings, so the crystal may be unstable against one.", "The values with spin–orbit coupling rest on a further run, with no atom moved. All the others leave it out.", "The hull is built from a list of measured and predicted phases of these elements, in the same method. Most of those were relaxed by a learned potential and then loosely by DFT, which in a few left the potential's cell as it was.", "In our tests the cohesive energies of 22 transition metals missed by 0.4 eV per atom on average, and a compound carries its elements' errors in proportion.", "The states at the Fermi level are averaged over about 0.1 eV.", "A label such as In1 counts that element's sites, in the structure's order.", "The formation energy is relative to fcc Ca, fcc Ir and tetragonal In.", "Our list of phases has no other structure of this formula, so none was compared."], "structure": {"cell": {"a": 8.939, "c": 4.177}, "sites": [["Ca", "1a", 0, 0, 0], ["Ir", "2c", "1/3", "2/3", 0], ["In", "3f", 0.5, 0, 0], ["In", "6m", 0.2031, 0.4062, 0.5]], "relaxed_in": "r²SCAN", "before_relaxation": {"source": "a guess, made by putting other elements into another crystal's structure, and relaxing or resizing it with learned potentials", "space_group": "P6/mmm", "cell": {"a": 8.886, "c": 4.213}, "sites": [["Ca", "1a", 0, 0, 0], ["Ir", "2c", "1/3", "2/3", 0], ["In", "3f", 0.5, 0, 0], ["In", "6m", 0.2035, 0.407, 0.5]]}}, "values": {"formation_energy_eV_per_atom": -0.29, "energy_above_hull_meV_per_atom": 46, "cohesive_energy_eV_per_atom": 3.45, "band_gap_eV": 0.0, "states_at_fermi_level_per_eV_per_atom": 0.29, "unenhanced_sommerfeld_coefficient_mJ_per_K2_per_mol_of_atoms": 0.69, "density_g_per_cm3": 8.37, "volume_Å3_per_atom": 24.09, "magnetic_order": "none", "formation_energy_with_spin_orbit_eV_per_atom": -0.287, "band_gap_with_spin_orbit_eV": 0.0, "states_at_fermi_level_with_spin_orbit_per_eV_per_atom": 0.29, "dimensions_of_bonding": 3, "is_polar": false, "nearest_neighbours_Å": {"Ir–In": 2.58, "Ca–In": 3.78}, "neighbours": {"Ca": "12 In at 3.78 Å and 2 Ca at 4.18 Å", "Ir": "9 In (3 at 2.58 and 6 at 2.90 Å) [tricapped trigonal prism]", "In1": "2 Ir at 2.58 Å (180° apart) and 8 In at 3.14 Å", "In2": "2 Ir at 2.90 Å, 8 In (6 at 3.14 and 2 at 3.49 Å) and 2 Ca at 3.78 Å"}, "lowest_mixture_of_other_formulas": [{"formula": "CaIrIn5", "space_group": "P4/mmm", "share_of_atoms": 0.583, "formation_energy_eV_per_atom": -0.415, "structure_is_from": "OQMD"}, {"formula": "Ir2In9", "space_group": "P2_1/c", "share_of_atoms": 0.306, "formation_energy_eV_per_atom": -0.212, "structure_is_by_analogy": true}, {"formula": "IrIn3", "space_group": "Pnma", "share_of_atoms": 0.111, "formation_energy_eV_per_atom": -0.269, "structure_is_from": "the Materials Project"}], "energy_above_that_mixture_meV_per_atom": 46}, "notes_on_the_results": {"notes": ["The relaxed crystal is itself among the listed phases, one built by analogy with a form of BaIr₂In₉.", "No lower state came from starting with parallel or opposed spins."]}, "run_times": {"relaxation_and_ground_state": ["The learned potential PET-MAD, first guess at the structure, which DFT may not use (12 atoms): 16 s on 4 vCPUs (AMD EPYC).", "r²SCAN single point, 6 runs (12 atoms): from 11 s (144 k-points, light settings) to 31 s (54 k-points, spin-polarised) on 4 vCPUs (Intel Xeon), summing to 1.9 min.", "r²SCAN single point, 3 runs (24 atoms, spin-polarised, light settings): from 8 s (80 k-points) to 15 s (72 k-points) on 16 vCPUs (AMD EPYC), summing to 37 s.", "r²SCAN relaxation, 2 runs (12 atoms): 9 s (225 k-points, 6 steps) and 13 s (432 k-points, 3 steps) on 16 vCPUs (AMD EPYC).", "r²SCAN single point with band energies (12 atoms, 250 k-points, bands at 98 k-points): 13 s on 16 vCPUs (Intel Xeon).", "r²SCAN single point with density of states (12 atoms, 112 k-points, 896-point k-mesh for the density of states): 12 s on 16 vCPUs (AMD EPYC).", "r²SCAN+SOC single point with density of states (12 atoms, 112 k-points, 896-point k-mesh for the density of states): 24 s on 16 vCPUs (AMD EPYC).", "Together these used 38 vCPU-minutes."]}}